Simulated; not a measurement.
{"formula": "Ag3IrCl2F6", "space_group": "C2/m", "property": "relaxed structure and formation energy", "method": {"name": "r²SCAN", "program": "Our DFT code, and our DFT code for spin–orbit coupling, in r²SCAN's locally collinear form", "known_error": "On oxides and halides in our tests, it missed measured formation enthalpies by 0.07 eV per atom and volumes by 1% on average. Its competing phases and elements may have used any of our builds. Put on one zero, their energies agreed within 0.13 meV per atom in nine of ten, but about one magnetic run in fifty ended in another state."}, "notes": ["The hull is built from a list of measured and predicted phases of these elements, in the same method. Most of those were relaxed by a learned potential and then loosely by DFT, which in a few left the potential's cell as it was.", "In our tests the cohesive energies of 22 transition metals missed by 0.4 eV per atom on average, and a compound carries its elements' errors in proportion.", "A label such as Ag1 counts that element's sites, in the structure's order.", "The formation energy is relative to fcc Ag, fcc Ir, Cl₂ molecules and F₂ molecules.", "Our list of phases has no other structure of this formula, so none was compared.", "Without a U, r²SCAN can turn an insulating oxide or halide with moments into a metal.", "The magnetic orders were compared without spin–orbit coupling, which is strong on Ir, and can change which is lowest.", "r²SCAN can give a metal moments that are too large, or that the real one lacks, and can choose the wrong order."], "caution": "Some of these results are doubtful; see the notes after them.", "values": {"formation_energy_eV_per_atom": -1.3, "energy_above_hull_meV_per_atom": 0, "cohesive_energy_eV_per_atom": 3.27, "band_gap_eV": 0.0, "states_at_fermi_level_per_eV_per_atom": 0.07, "unenhanced_sommerfeld_coefficient_mJ_per_K2_per_mol_of_atoms": 0.17, "density_g_per_cm3": 5.77, "volume_Å3_per_atom": 16.8, "magnetic_order": "antiferromagnetic", "kind_of_order_is_decided_in_this_method": true, "net_moment_μB_per_formula_unit": 0.0, "formation_energy_with_spin_orbit_eV_per_atom": -1.314, "band_gap_with_spin_orbit_eV": 0.0, "states_at_fermi_level_with_spin_orbit_per_eV_per_atom": 0.31, "dimensions_of_bonding": 3, "is_polar": false, "nearest_neighbours_Å": {"Ir–F": 1.89, "Ag–Cl": 2.46, "Ag–F": 2.51}, "neighbours": {"Ag1": "4 F at 2.51 Å and 2 Cl at 2.53 Å [AgF₄Cl₂ octahedron, angles 77 to 103°]", "Ag2": "2 Cl at 2.46 Å and 4 F (2 at 2.60 and 2 at 2.67 Å)", "Ir": "6 F (2 at 1.89 and 4 at 1.93 Å) [IrF₆ octahedron, angles 86 to 94°]", "Cl": "3 Ag (2 at 2.46 and 1 at 2.53 Å)", "F1": "1 Ir at 1.89 Å and 2 Ag at 2.67 Å", "F2": "1 Ir at 1.93 Å and 2 Ag at 2.51 and 2.60 Å"}, "shortest_distances_of_other_pairs_Å": {"Ag–Ag": 3.36, "Ag–Ir": 3.69}, "lowest_mixture_of_other_formulas": [{"formula": "AgIrF6", "space_group": "R-3", "share_of_atoms": 0.667, "formation_energy_eV_per_atom": -1.606, "structure_is_from": "OQMD"}, {"formula": "AgCl", "space_group": "Fm-3m", "share_of_atoms": 0.333, "formation_energy_eV_per_atom": -0.642, "structure_is_from": "the Materials Project"}], "energy_above_that_mixture_meV_per_atom": -15}, "structure": {"cell": {"a": 13.126, "b": 6.729, "c": 4.565, "beta": 89.23}, "sites": [["Ag", "2a", 0, 0, 0], ["Ag", "4f", 0.25, 0.25, 0.5], ["Ir", "2d", 0, 0.5, 0.5], ["Cl", "4i", 0.1841, 0, 0.1578], ["F", "4i", 0.3827, 0, 0.7432], ["F", "8j", 0.067, 0.2911, 0.7141]], "relaxed_in": "r²SCAN", "before_relaxation": {"source": "a calculated one from the Alexandria database", "space_group": "C2/m", "cell": {"a": 13.234, "b": 6.99, "c": 4.829, "beta": 92.7}, "sites": [["Ag", "2a", 0, 0, 0], ["Ag", "4f", 0.25, 0.25, 0.5], ["Ir", "2d", 0, 0.5, 0.5], ["Cl", "4i", 0.1811, 0, 0.1821], ["F", "4i", 0.38, 0, 0.7167], ["F", "8j", 0.0664, 0.2995, 0.7197]]}}, "notes_on_the_results": {"notes": ["DFT reaches this structure both by itself and after a learned potential has taken the relaxation's first steps. No distortion of lower symmetry was looked for, except any that an order of spins or orbitals brings, so the crystal may be unstable against one.", "The values with spin–orbit coupling rest on a further run, with no atom moved and the spins started along c. All the others leave it out. In our tests on six compounds, our DFT code and VASP differed by 0.01 eV per atom on average in the coupling's effect on the formation energy. The states vary steeply with energy near the Fermi level, so their average can be far from the density at that level itself.", "The states at the Fermi level are averaged over about 0.1 eV. Its bands overlap so little that this average may be what gives it most of them, so they and the Sommerfeld coefficient are only rough.", "Through its 2 Cl and 4 F, Ag1 shares corners with 8 Ag (Ag–F/Cl–Ag 115 to 122°) and 4 Ir. Through its 2 Cl and 4 F, Ag2 shares edges with 2 Ag and 2 Ir, and corners with 4 Ag (Ag–F/Cl–Ag 115 to 122°). Through its 6 F, Ir shares edges with 4 Ag, and corners with 4 Ag.", "Any gap is under 0.05 eV, as the valence and conduction bands touch or nearly do. They are at most 0.04 eV apart.", "With spin–orbit coupling it has no gap, as the valence and conduction bands overlap by at least 0.12 eV.", "The run with the coupling was started afresh, and also from larger moments. The starts ended within 0.1 meV per atom of each other, and the first is given. The spins' common axis was held where it started, and another may be lower in energy.", "With spin–orbit coupling, Ir's spin density can point many ways within each atom, and r²SCAN has no unique form for that. The run with it takes the locally collinear form, which follows the spin's direction at each point. The gap and Ir's spin can depend strongly on that choice, and on the code. The projected form, which is our DFT code's default and takes only the spin along one axis, tends to give narrower gaps, and the multicollinear form wider ones. None is known to be the most accurate. We haven't tested this form's energies or densities of states against another code."]}, "run_times": {"relaxation_and_ground_state": ["The learned potential PET-MAD, first guess at the structure, which DFT may not use (12 atoms): 16 s on 4 vCPUs (AMD EPYC).", "Our DFT code, r²SCAN single point, 7 runs (12 atoms): from 11 s (48 k-points, spin-polarised) to 26 s (90 k-points, spin-polarised, light settings) on 4 vCPUs, summing to 2.4 min.", "Our DFT code, r²SCAN single point, 16 runs (spin-polarised, light settings): from 4 s (12 atoms, 120 k-points) to 25 s (24 atoms, 72 k-points) on 16 vCPUs, summing to 3.1 min.", "Our DFT code, r²SCAN relaxation, 5 runs (spin-polarised): from 10 s (12 atoms, 64 k-points, 2 steps) to 63 s (12 atoms, 64 k-points, 8 steps) on 16 vCPUs, summing to 2.8 min.", "Our DFT code, r²SCAN single point with band energies, 2 runs (24 atoms, 216 k-points, spin-polarised): 79 s (bands at 21 k-points) and 1.9 min (bands at 172 k-points) on 16 vCPUs (Intel Xeon).", "Our DFT code, r²SCAN single point with band energies (24 atoms, 75 k-points, bands at 11 k-points, with the density of states on a finer mesh, spin-polarised): 4.6 min on 16 vCPUs (Intel Xeon).", "Our DFT code, r²SCAN+SOC single point with band energies, 2 runs (24 atoms, 75 k-points, bands at 11 k-points, with a search for the band edges over many further k-points, with the density of states on a finer mesh): 10 to 23 min each on 16 vCPUs (Intel Xeon).", "Together these used 13 vCPU-hours."]}}